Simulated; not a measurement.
{"material": "amorphous SiO₂/largely crystalline HfO₂ with an oxide layer of 75% La and 25% B", "family": "dipole layers between amorphous silica and largely crystalline hafnia", "design": {"dopant": "B", "codopant": "La", "share": 75}, "added_cations_1e14_per_cm2": {"B": 1.81, "La": 5.44}, "method": "Learned potentials made this structure. NEP89 quenched the two films, and PET-MAD relaxed them, and then, with every mass set to 25 u, melted the middle of the stack at 5000 K, held it at 3200 K for 4.5 ps, cooled it to 1400 K in 9 ps and then to 100 K, and relaxed it. r²SCAN at 500 eV (PAW, Γ point, dipole correction) then relaxed it for up to 12 steps, towards 0.12 eV/Å. Atoms tagged 0 stayed where the potentials put them, and those tagged 2 moved as one body. The undoped stacks' and crystalline oxides' values were calculated beforehand in the DFT code, with the same PAW files. A threshold shift is the vacuum step of a blank, which is the same stack with a layer of HfO₂, less this stack's.", "check_against_measurements": "This method missed its check: for six elements, differences between mean shifts were 0.32 V off, where 0.25 was allowed and predicting no change gives 0.44. That supports a large change's direction, and not its size. The other quantities are unchecked.", "limits": "There is no silicon channel, gate metal or fixed charge, and the layer was put at the interface by hand. The potentials have no explicit long-range electrostatics. PET-MAD's energies favour large dipoles more than r²SCAN's do, so it probably exaggerates differences between layers. The slab's free faces can set its gap. The melt's height is fixed by an assumed volume for each oxide, which the added thickness mostly repeats.", "note": "This is one small glass. Its step scatters from glass to glass by 0.6 to 1.2 V, depending on the layer, so only the mean of many is a prediction. A state's shares are as the DFT code divides it among the atoms, and another division would give other shares.", "zero_of_the_shifts": "The blank only adds HfO₂ to HfO₂, which should shift nothing, yet its vacuum step lies 0.26 ± 0.05 V from that of the stack with no layer, for an unknown cause. So the zero of these shifts is unsure by about that much, and those from the blank were mostly more negative than the measured ones.", "threshold_shift_of_all_cells_V": {"mean": -0.609, "standard_error": 0.068, "cells": 127, "mean_from_the_stack_with_no_layer": -0.345}, "r2SCAN": {"vacuum_step_hafnia_less_silica_eV": 0.529, "slab_gap_eV": 3.289, "highest_filled_state_shares": {"Si": 0.0, "O": 0.96, "Hf": 0.04, "B": 0.0, "La": 0.0}, "lowest_empty_state_shares": {"Si": 0.11, "O": 0.33, "Hf": 0.0, "B": 0.0, "La": 0.56}, "threshold_shift_V": -2.073, "largest_force_left_eV_per_angstrom": 0.101, "dopants": {"B": {"effective_coordination_number": 3.36, "oxygen_bond_angstrom": 1.428, "share_of_its_oxygens_on_Si": 0.57, "share_of_its_oxygens_on_Hf": 0.0}, "La": {"effective_coordination_number": 5.08, "oxygen_bond_angstrom": 2.405, "share_of_its_oxygens_on_Si": 0.54, "share_of_its_oxygens_on_Hf": 0.42}}, "Si_O_Si_bridges": 40, "oxygens_on_one_Si": 16, "O_O_bonds": 0}, "structure_from_the_learned_potentials": {"cell_angstrom": [10.5, 10.5, 29.0], "elements": "Si O Si Si Si O O O O Si O O Si O O O O O Si O O Si O O Si Si O Si O Si O O O O Si O O Si O Si O O O Si Si O Si Si Si O Si O O O Si O O O O O O O O Si O O O O O Si O O Hf O Hf O O O O O O Hf O O O Hf Hf O Hf O O Hf Hf Hf O O Hf O Hf O O Hf Hf Hf O Hf O O O Hf O O Hf Hf Hf O O O O O O Hf O O Hf O O O O O O O O O O Hf O O Hf Hf O O O O O B B O La O O La O O O O O O O La O La La La", "tags": "00001001110001000001110011011001110110111000011011000011100110111100100022121212221221212222211121112112212222112212212112211122222111111211111111111111111111111111", "positions_angstrom": [[8.664, 9.329, 6.123], [10.185, 8.838, 6.062], [7.684, 6.596, 5.976], [7.259, 2.282, 8.402], [8.941, 8.54, 11.154], [2.057, 10.131, 6.044], [5.978, 1.662, 7.608], [7.933, 2.96, 11.817], [3.798, 8.836, 16.805], [2.05, 1.888, 9.078], [9.453, 3.037, 5.129], [3.985, 9.291, 7.519], [4.941, 5.082, 6.149], [0.803, 0.771, 9.192], [10.035, 4.465, 7.378], [1.264, 8.725, 8.108], [8.048, 9.364, 7.643], [1.68, 3.224, 8.175], [7.469, 8.053, 8.443], [3.205, 6.184, 13.733], [3.903, 7.288, 9.737], [1.713, 6.371, 14.428], [6.226, 5.941, 5.633], [8.746, 0.332, 5.513], [5.548, 4.749, 9.124], [4.797, 6.277, 10.651], [8.416, 2.32, 7.287], [9.544, 10.046, 16.014], [4.305, 4.766, 10.198], [5.539, 1.998, 6.062], [4.389, 0.881, 5.792], [3.646, 8.578, 12.44], [10.183, 9.115, 10.314], [7.681, 1.406, 9.626], [3.386, 0.126, 6.834], [2.719, 2.203, 10.492], [0.297, 4.924, 9.754], [2.026, 5.938, 5.997], [8.462, 9.616, 14.861], [4.256, 7.4, 13.356], [6.814, 3.767, 8.948], [6.88, 1.986, 5.14], [7.811, 8.13, 5.375], [4.512, 8.522, 8.82], [0.859, 4.606, 8.292], [3.793, 0.597, 12.004], [8.585, 3.332, 13.274], [1.22, 8.806, 6.486], [9.61, 6.311, 13.196], [6.312, 5.963, 9.983], [9.922, 4.499, 5.749], [8.8, 5.603, 5.354], [1.813, 5.718, 7.598], [5.887, 7.891, 8.302], [3.54, 9.705, 11.281], [7.388, 3.771, 14.263], [2.868, 2.69, 12.927], [4.932, 5.23, 7.753], [3.539, 5.602, 5.531], [2.19, 9.461, 10.462], [0.692, 6.6, 13.193], [0.9, 5.006, 5.233], [4.739, 9.591, 10.102], [0.949, 9.663, 9.453], [7.811, 8.253, 10.007], [9.132, 7.027, 11.753], [4.967, 3.49, 5.838], [1.839, 7.519, 5.744], [10.041, 5.815, 17.608], [8.409, 1.913, 5.716], [7.998, 6.759, 7.591], [3.024, 1.074, 8.077], [6.202, 5.218, 22.345], [7.313, 3.468, 22.054], [6.943, 3.368, 19.478], [10.035, 10.466, 21.857], [1.776, 7.683, 15.317], [7.644, 1.719, 23.868], [1.742, 6.915, 18.25], [4.835, 1.716, 23.82], [10.034, 3.461, 21.853], [3.537, 10.465, 23.444], [5.524, 5.264, 15.71], [2.065, 10.465, 22.052], [7.315, 10.47, 22.055], [1.927, 9.457, 16.262], [0.95, 1.715, 22.334], [6.704, 5.248, 20.207], [0.952, 8.715, 22.336], [2.393, 8.716, 23.866], [2.392, 1.718, 23.86], [8.79, 3.466, 23.442], [0.952, 5.214, 22.335], [10.232, 1.87, 18.243], [4.818, 3.668, 19.161], [3.364, 5.518, 16.78], [6.202, 8.72, 22.343], [9.392, 4.745, 12.726], [2.902, 7.135, 19.858], [4.568, 6.808, 18.805], [4.786, 10.468, 21.86], [5.169, 0.029, 19.619], [1.397, 4.976, 17.253], [8.789, 10.468, 23.443], [7.646, 5.217, 23.871], [1.96, 10.452, 19.769], [10.087, 1.716, 23.813], [4.836, 5.217, 23.819], [2.064, 6.965, 22.053], [6.199, 1.719, 22.344], [8.772, 6.625, 14.476], [6.646, 7.071, 17.339], [3.538, 6.965, 23.445], [3.535, 3.465, 23.444], [10.273, 7.607, 18.503], [10.032, 6.964, 21.853], [4.836, 8.715, 23.816], [6.293, 1.63, 20.25], [2.393, 5.215, 23.865], [2.245, 5.192, 20.232], [6.684, 3.738, 17.525], [8.792, 6.966, 23.444], [7.646, 8.722, 23.87], [8.815, 2.846, 19.092], [3.071, 3.312, 19.963], [1.312, 0.119, 17.917], [4.784, 6.966, 21.86], [10.088, 5.214, 23.81], [4.784, 3.466, 21.861], [2.065, 3.467, 22.048], [10.088, 8.711, 23.812], [2.881, 0.328, 15.252], [8.556, 7.563, 19.33], [6.173, 8.832, 20.204], [5.556, 0.38, 17.765], [4.725, 7.043, 16.661], [2.588, 3.46, 18.018], [7.314, 6.969, 22.06], [4.636, 3.9, 17.11], [6.654, 7.088, 19.38], [3.516, 1.279, 19.858], [6.732, 0.077, 13.592], [10.103, 8.746, 16.876], [3.515, 9.164, 19.738], [4.442, 2.647, 15.597], [3.496, 2.116, 11.765], [7.889, 9.892, 13.652], [8.442, 9.495, 12.371], [7.921, 5.275, 16.185], [5.044, 7.877, 14.643], [0.382, 0.012, 15.23], [1.361, 2.179, 14.67], [1.021, 8.576, 20.118], [0.99, 1.796, 20.056], [1.304, 4.998, 15.2], [0.319, 3.152, 16.9], [9.724, 2.384, 13.838], [4.892, 2.648, 11.7], [9.087, 0.66, 17.085], [8.724, 4.778, 10.439], [5.101, 6.516, 12.208], [4.883, 3.946, 13.72], [5.113, 0.141, 15.65], [6.408, 1.013, 11.435]]}, "structure_after_r2SCAN": {"cell_angstrom": [10.5, 10.5, 29.0], "elements": "Si O Si Si Si O O O O Si O O Si O O O O O Si O O Si O O Si Si O Si O Si O O O O Si O O Si O Si O O O Si Si O Si Si Si O Si O O O Si O O O O O O O O Si O O O O O Si O O Hf O Hf O O O O O O Hf O O O Hf Hf O Hf O O Hf Hf Hf O O Hf O Hf O O Hf Hf Hf O Hf O O O Hf O O Hf Hf Hf O O O O O O Hf O O Hf O O O O O O O O O O Hf O O Hf Hf O O O O O B B O La O O La O O O O O O O La O La La La", "tags": "00001001110001000001110011011001110110111000011011000011100110111100100022121212221221212222211121112112212222112212212112211122222111111211111111111111111111111111", "positions_angstrom": [[8.664, 9.329, 6.123], [10.185, 8.838, 6.062], [7.684, 6.596, 5.976], [7.259, 2.282, 8.402], [8.924, 8.561, 11.135], [2.057, 10.131, 6.044], [5.978, 1.662, 7.608], [7.866, 3.052, 11.709], [3.726, 8.848, 16.696], [2.024, 1.881, 9.06], [9.453, 3.037, 5.129], [3.985, 9.291, 7.519], [4.941, 5.082, 6.149], [0.766, 0.779, 9.136], [10.035, 4.465, 7.378], [1.264, 8.725, 8.108], [8.048, 9.364, 7.643], [1.68, 3.224, 8.175], [7.469, 8.053, 8.443], [3.211, 6.18, 13.595], [3.883, 7.287, 9.701], [1.71, 6.329, 14.292], [6.226, 5.941, 5.633], [8.746, 0.332, 5.513], [5.546, 4.752, 9.127], [4.803, 6.308, 10.623], [8.416, 2.32, 7.287], [9.477, 9.997, 15.91], [4.31, 4.789, 10.203], [5.539, 1.998, 6.062], [4.389, 0.881, 5.792], [3.576, 8.596, 12.392], [10.161, 9.131, 10.283], [7.698, 1.382, 9.594], [3.386, 0.126, 6.834], [2.685, 2.204, 10.46], [0.316, 4.935, 9.748], [2.026, 5.938, 5.997], [8.354, 9.576, 14.795], [4.236, 7.434, 13.289], [6.802, 3.767, 8.915], [6.88, 1.986, 5.14], [7.811, 8.13, 5.375], [4.512, 8.522, 8.82], [0.859, 4.606, 8.292], [3.776, 0.626, 11.971], [8.543, 3.354, 13.175], [1.22, 8.806, 6.486], [9.616, 6.321, 13.132], [6.317, 5.978, 9.945], [9.922, 4.499, 5.749], [8.8, 5.603, 5.354], [1.813, 5.718, 7.598], [5.887, 7.891, 8.302], [3.52, 9.739, 11.256], [7.359, 3.792, 14.173], [2.86, 2.743, 12.855], [4.932, 5.23, 7.753], [3.539, 5.602, 5.531], [2.179, 9.51, 10.423], [0.699, 6.596, 13.056], [0.9, 5.006, 5.233], [4.734, 9.592, 10.09], [0.927, 9.68, 9.436], [7.791, 8.268, 9.995], [9.114, 7.046, 11.704], [4.967, 3.49, 5.838], [1.839, 7.519, 5.744], [10.003, 5.763, 17.419], [8.409, 1.913, 5.716], [7.998, 6.759, 7.591], [3.024, 1.074, 8.077], [6.084, 5.15, 22.177], [7.196, 3.4, 21.887], [6.883, 3.307, 19.351], [9.917, 10.397, 21.689], [1.766, 7.629, 15.197], [7.526, 1.651, 23.701], [1.688, 6.85, 18.115], [4.718, 1.647, 23.653], [9.916, 3.393, 21.685], [3.42, 10.397, 23.276], [5.471, 5.28, 15.602], [1.948, 10.396, 21.884], [7.198, 10.402, 21.887], [1.866, 9.428, 16.112], [0.832, 1.647, 22.166], [6.622, 5.184, 20.056], [0.834, 8.647, 22.169], [2.276, 8.648, 23.699], [2.275, 1.65, 23.692], [8.672, 3.397, 23.274], [0.834, 5.146, 22.167], [10.176, 1.837, 18.108], [4.771, 3.581, 19.031], [3.3, 5.494, 16.611], [6.085, 8.651, 22.175], [9.378, 4.759, 12.667], [2.838, 7.069, 19.732], [4.5, 6.725, 18.67], [4.668, 10.4, 21.693], [5.091, -0.028, 19.457], [1.361, 4.934, 17.098], [8.671, 10.399, 23.276], [7.528, 5.148, 23.703], [1.886, 10.387, 19.618], [9.97, 1.648, 23.645], [4.718, 5.148, 23.652], [1.946, 6.897, 21.885], [6.082, 1.65, 22.176], [8.794, 6.656, 14.408], [6.568, 7.102, 17.212], [3.42, 6.896, 23.277], [3.418, 3.397, 23.276], [10.223, 7.545, 18.362], [9.915, 6.896, 21.685], [4.718, 8.647, 23.649], [6.222, 1.558, 20.091], [2.275, 5.147, 23.698], [2.168, 5.124, 20.075], [6.635, 3.752, 17.407], [8.674, 6.897, 23.277], [7.528, 8.653, 23.702], [8.762, 2.824, 18.934], [3.023, 3.25, 19.831], [1.264, 0.064, 17.757], [4.667, 6.898, 21.692], [9.97, 5.145, 23.642], [4.667, 3.397, 21.694], [1.947, 3.399, 21.88], [9.97, 8.642, 23.645], [2.793, 0.29, 15.071], [8.511, 7.401, 19.172], [6.108, 8.78, 20.035], [5.546, 0.361, 17.625], [4.647, 7.04, 16.568], [2.562, 3.437, 17.877], [7.196, 6.901, 21.892], [4.59, 3.892, 17.007], [6.594, 7.034, 19.253], [3.432, 1.217, 19.686], [6.667, 0.087, 13.51], [10.046, 8.693, 16.744], [3.434, 9.093, 19.581], [4.432, 2.641, 15.486], [3.487, 2.151, 11.725], [7.821, 9.892, 13.592], [8.404, 9.528, 12.318], [7.875, 5.304, 16.112], [5.011, 7.924, 14.567], [0.289, -0.042, 15.082], [1.284, 2.141, 14.546], [0.922, 8.522, 19.95], [0.896, 1.722, 19.891], [1.288, 4.944, 15.025], [0.3, 3.088, 16.745], [9.644, 2.328, 13.667], [4.872, 2.663, 11.606], [9.03, 0.615, 16.977], [8.72, 4.832, 10.396], [5.151, 6.616, 12.151], [4.867, 3.98, 13.658], [5.033, 0.137, 15.532], [6.384, 1.038, 11.393]]}, "run_times": ["melt and quench of 2 cells with the learned potential PET-MAD, 64 runs (164 atoms): 2,073 to 5,187 s each on 4 vCPUs (AMD EPYC, Intel Xeon).", "r²SCAN relaxation, 127 runs (164 atoms): 141 to 1,256 s each on 16 vCPUs (AMD EPYC, Intel Xeon).", "HSE06 single point, 4 runs (164 atoms): 614 to 1,033 s each on 16 vCPUs (Intel Xeon)."]}